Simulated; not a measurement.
{"step": "CHC* → CH* + C*", "face": "tetragonal WSi₂(112)", "about": "Part of a network of reactions for the thermal atomic layer deposition of WSi2 on itself. The slab was cut from the crystal at rev-vdW-DF2's lattice (a = 3.226, c = 7.858 Å), and is 8.4 Å thick, with its lowest 57% of atoms held and Si outermost. In rev-vdW-DF2 it had the lowest surface energy of 19 endings of 9 low-index faces that aren't polar, each in its smallest cell, at chemical potentials midway between those of the film's equilibria with its two neighbouring solids. In rev-vdW-DF2's tests of this slab with Cl, CO and an adatom, a finer k-mesh than the energies' moved an energy of adsorption by up to 0.005 eV (0.3%), a wider cell (where the site was the same) by 0.04 eV (2.4%), and more held layers by 0.09 eV (5.5%), where the percentages are of those energies' mean size. Its outer atoms shift off their symmetric places, in patterns that lie within 0.02 eV a cell of one another. The film is taken to be this form of the crystal, though it may grow in another, or be amorphous.", "method": "Plane-wave PAW DFT in our DFT code. rev-vdW-DF2 made the structures and vibrations, from starts that learned potentials proposed, and r²SCAN+rVV10, optB88-vdW and RPBE are single points on those structures. optB88-vdW is close kin to rev-vdW-DF2, so their agreement shows little, and RPBE has no dispersion, so it binds large fragments too weakly. A star marks what is adsorbed. Each fragment is alone in its cell on a clean face, where a film that grows is crowded and rough. Energies are electronic, with no zero-point energy unless they say so. The slab is W24Si60, with its lowest 48 atoms held, in a cell of 1.24 nm² by 22.5 Å, with a dipole correction. Its k-mesh is 2×2 shifted for structures and 3×3 for energies, which are extrapolated from a Gaussian smearing of 0.2 eV. Each energy had a search for lower electronic states. rev-vdW-DF2's also tested for a magnet, and the other methods have spin only where it found one. Wavenumbers are with the slab held still, so by the reduced mass the stretch of a bond to one of its atoms is too low, by up to about half where that atom is much the lighter. Reactants and products are each at their lowest found, and apart, from runs that aren't among those timed here. Atoms count as bonded within 1.22 times the sum of their covalent radii plus 0.1 Å, and hollows of different stacking aren't told apart.", "search": "The learned potential PET-MAD began 18 scans and 40 guesses with the bonds half made, and refined the lowest, which it also tried at 24 other places. Another learned potential climbed from 32 copies of the lowest tops. DFT tried 2 of the lowest paths, and a lower one may exist. Moves between sites and conformers are taken to be faster than the step. One calculator jumped between all these structures, which is the likely cause of any warning on its trajectory's energy.", "known_errors": ["Against 15 barriers of small molecules on Ru, Rh, Ir and NiAl, derived from measurements (three are those of functionals that match molecular beams, one of them RPBE), the mean absolute error was 0.41 eV (46% of the mean size) in rev-vdW-DF2, 0.50 (55%) in r²SCAN+rVV10, 0.35 (39%) in optB88-vdW and 0.16 (18%) in RPBE. On average rev-vdW-DF2 put the 7 from the gas 0.56 eV (77%) too low, the 5 splittings on the surface 0.29 eV (31%) too low and the 3 recombinations 0.28 eV (22%) too high. In rev-vdW-DF2, 29 differences between them of over 0.2 eV (0.87 on average) were 58% off, and 86% had the right sign. So rev-vdW-DF2 missed our pass mark (0.2 eV and 25%, with differences under 50% off and 85% right in sign). RPBE met it. Trends between faces are barely tested. No measured case had a halogen, a precursor or a large ligand, or was on Mo or a silicide.", "A random 162 steps were searched again on PET-MAD alone, about three times as hard and from another seed. In rev-vdW-DF2 its top was over 0.1 eV lower (about 14% of a typical barrier) in 24, and that much higher in 11. Only 10 of the lower ones were converged saddles that lead to the products, and those were at most 0.5 eV lower.", "As a test of the program alone, VASP made r²SCAN+rVV10 single points on the same structures for 1099 steps of smaller fragments without spin. Its barriers differed from our DFT code's by a mean 0.004 eV (0.6% of their mean size), and by at most 0.03."], "outcome": "The top is a saddle that was converged on DFT's forces, with a negative curvature along its mode. DFT relaxations from its two sides gave the structures before and after it. Those could stop at 0.05 eV/Å, so either may be a shelf and no true minimum.", "top_above_the_reactants_eV": {"rev-vdW-DF2": 2.02, "r²SCAN+rVV10": 2.23, "optB88-vdW": 1.97, "RPBE": 2.09, "range": "0.26 eV, 13% of their mean size (0.26 eV without RPBE)"}, "reaction_energy_eV": {"rev-vdW-DF2": 0.48, "r²SCAN+rVV10": 0.52, "optB88-vdW": 0.42, "RPBE": 0.52, "range": "0.10 eV, 21% of their mean size (0.10 eV without RPBE)", "signs": "agree"}, "rates": {"about": "By transition-state theory, at kT/h over the highest in free energy of the top and the two sides, with no tunnelling, diffusion or count of equivalent paths. Where two fragments meet, a constant is per site, and is to be multiplied by both coverages. The adsorbate's atoms vibrate harmonically on a rigid slab, with imaginary modes and those under 50 cm⁻¹ raised to that, which understates the entropy of what is loosely bound.", "°C": [200, 300, 400], "forward": {"rev-vdW-DF2_zero_point_change_to_the_top_eV": -0.08, "rev-vdW-DF2_prefactor_over_the_top_at_300_°C_per_s": "1.2e+13", "log10_rate_constant_per_s": {"rev-vdW-DF2": [-7.7, -4.0, -1.4], "r²SCAN+rVV10": [-9.9, -5.9, -3.0], "optB88-vdW": [-7.2, -3.6, -1.0], "RPBE": [-8.5, -4.6, -1.9], "range": [2.7, 2.3, 2.0], "range_without_RPBE": [2.7, 2.3, 2.0]}}, "backward": {"rev-vdW-DF2_zero_point_change_to_the_top_eV": -0.04, "rev-vdW-DF2_prefactor_over_the_top_at_300_°C_per_s": "1.1e+13", "log10_rate_constant_per_s": {"rev-vdW-DF2": [-3.0, -0.2, 1.8], "r²SCAN+rVV10": [-4.8, -1.6, 0.6], "optB88-vdW": [-3.1, -0.2, 1.8], "RPBE": [-3.3, -0.4, 1.6], "range": [1.8, 1.4, 1.2], "range_without_RPBE": [1.8, 1.4, 1.2]}}}, "in_rev-vdW-DF2": {"apart": {"CHC*": "C to 2 Si and 1 W; C to 1 Si and 1 W", "CH*": "C to 2 Si and 1 W", "C*": "C to 2 Si and 1 W"}, "along_the_path": {"before": {"eV_against_the_top_on_the_structures_mesh": -0.87, "parting_C1–C2_Å": 1.36, "bonded": "C to 1 Si and 1 W (×2)"}, "top": {"eV_against_the_top_on_the_structures_mesh": 0.0, "parting_C1–C2_Å": 1.84, "bonded": "C to 2 Si and 1 W (×2)"}, "after": {"eV_against_the_top_on_the_structures_mesh": -0.85, "parting_C1–C2_Å": 2.52, "bonded": "C to 2 Si and 1 W (×2)"}}, "at_the_top": {"bonds_to_the_slab_Å": {"C1–Si(s)": [1.8, 1.84], "C1–W(s)": [2.14], "C2–Si(s)": [1.89, 1.92], "C2–W(s)": [2.32]}, "own_bonds_Å": {"C1–C2": 1.84, "C2–H3": 1.09}, "bader_charge_e": -2.96, "bader_charges_e": {"C1": -1.72, "C2": -1.32, "H3": 0.08}, "work_function_eV": {"clean": 4.63, "with_it": 4.51}, "d_band_centre_of_the_bonded_atoms_when_clean_eV": -0.31, "largest_move_of_a_slab_atom_Å": 0.58, "wavenumbers_cm-1": "335i 333 415 483 530 687 845 942 3037", "structure_Å": "C1 0.00 0.00 0.43; C2 -1.34 1.25 0.65; H3 -1.81 1.08 1.63; W(s) -1.42 -0.21 -1.15; Si(s) 1.07 -1.19 -0.46; Si(s) 0.47 1.74 0.36; Si(s) -2.40 2.33 -0.53"}}, "doubts": ["Some of these results are doubtful; see the notes after them."], "notes_on_the_results": {"doubts": ["CH* moves distant atoms of the slab by up to 0.43 Å, so its energy may include a change of the face itself.", "C* moves distant atoms of the slab by up to 0.41 Å, so its energy may include a change of the face itself."]}, "run_times": ["a search for a fragment's poses with the learned potential PET-MAD (87 atoms): 159 s on 16 vCPUs (AMD EPYC).", "a search for a step's saddles with the learned potential PET-MAD (87 atoms): 892 s on 16 vCPUs (Intel Xeon).", "rev-vdW-DF2 search for a saddle and its ends in our DFT code, with the learned potential PET-MAD choosing the steps (87 atoms): 1,037 s on 16 vCPUs (Intel Xeon).", "rev-vdW-DF2 relaxation of a slab in our DFT code (84 atoms): 26 s on 16 vCPUs (AMD EPYC).", "rev-vdW-DF2 single point on a slab in our DFT code, with a search for lower electronic states, 3 runs (84 to 87 atoms): 18 to 300 s each on 16 vCPUs (AMD EPYC).", "r²SCAN+rVV10 single point on a slab in our DFT code, with a search for lower electronic states, 2 runs (84 to 87 atoms): 68 to 83 s each on 16 vCPUs (AMD EPYC).", "optB88-vdW single point on a slab in our DFT code, with a search for lower electronic states, 2 runs (84 to 87 atoms): 23 to 59 s each on 16 vCPUs (AMD EPYC, Intel Xeon).", "RPBE single point on a slab in our DFT code, with a search for lower electronic states, 2 runs (84 to 87 atoms): 18 to 35 s each on 16 vCPUs (AMD EPYC).", "searches for saddles and their ends with a learned potential, and not DFT (87 atoms): 24 s on one shared H100.", "rev-vdW-DF2 force constants of an adsorbate by finite differences in our DFT code (87 atoms): 203 s on 16 vCPUs (AMD EPYC)."]}